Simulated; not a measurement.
{"material": "amorphous Zr₁O₁.₂₂N₀.₅₂ on Si", "family": "amorphous insulators on silicon, germanium and other cubic channels", "design": {"channel": "Si", "host": "Zr", "guest": null, "share": 0.2, "nitrogen": 0.3}, "what": "one periodic stack of amorphous Zr₁O₁.₂₂N₀.₅₂ and Si(001), with two interfaces", "formula": "Zr42N26O61Si88", "method": "A stack is periodic, with two abrupt interfaces on Si(001), and has no native oxide, interlayer, hydrogen or fixed charge. The insulator has just enough extra anions to take the electrons of the faces' cut bonds. The insulator was melted and quenched between the faces by the learned potential PET-MAD, with every mass set to 25 u, under restraints that keep the channel whole, its back bonds free of anions, the anions apart and the film unpolarised. Then r²SCAN relaxed it for up to about eight steps at one k-point, with the channel's inner planes held, and lined up the two sides by the potentials at their atoms. The insulator's edges are medians over 6 cells of the glass alone, which PET-MAD quenched and r²SCAN relaxed. They are from PBE0 with 1/ε∞ of exact exchange, in one snapshot of PET-MAD's zero-point and 300 K vibrations. The channel's edges are HSE06's at r²SCAN's lattice, with the valence edge raised as spin–orbit coupling raises r²SCAN's. The code is our DFT code, but for the channel's lattice and spin–orbit shift and the glass's ε∞, which are VASP's.", "check_against_measurements": {"summary": "This method failed its check, against internal photoemission from one group on 12 channels and photoemission from seven groups on silicon. Between channels, a change in the insulator's conduction edge over the channel's valence edge was 0.68 eV off (root mean square), where 0.5 was allowed and predicting no change gives 0.70. A change of insulator was 0.69 eV off for electrons, against 0.64, and 0.87 for holes, against 0.92. Without silica, both were about twice as far off as predicting no change. Against internal photoemission, the conduction edges of insulators other than silica lay 0.5 eV too low on silicon, on average, and 0.5 eV too high on germanium. Barriers for holes were 0.7 eV too high on average, and Al₂O₃'s and HfO₂'s on silicon 0.9 to 2.3 eV too high. Nine of the alloy channels weren't compared, SiGe among them. The channel's gap, which the barrier for electrons subtracts, is unchecked, as are the density, the permittivity and the bonds.", "properties": {}}, "caveats": ["The potential feels no long-range field, and it sets where the ions near the interface end up, and so the interface's dipole. Melting eight pairs again in r²SCAN moved their mean barriers by up to 0.7 eV, and the standard errors leave that out.", "A stack has a gap if r²SCAN gives it over 0.3 eV at its one k-point. The others are averaged in, and the mean is unsound if they are the majority.", "By our own rule, a cell is partly crystallised if its cations' strongest Bragg peak is over half a perfect crystal's. Glassy ones have 0.15 to 0.4 of it, and some lie between.", "The hybrid's gaps of these glasses can miss those of real films by about 2 eV either way. Silica's is 9.9 eV against a measured 8.9 (Afanas'ev and Stesmans, 2000)."], "why_null": "On silicon, melts by this potential put the conduction edges of Al₂O₃, AlN and ZrO₂ 0.9 to 1.7 eV below those from internal photoemission, so such melts' barriers are left null where the cations are mostly Al or mostly Zr.", "against_photoemission": "This very pair wasn't compared. In the check's ZrO₂ on Si, the insulator's conduction edge over the channel's valence edge is 0.57 eV below the median of 3 series of measurements (whose values span 1.0 eV), and the barrier for holes is 0.30 eV above the median of 3 series of measurements (whose values span 0.6 eV). Nitrogen moves the valence edge, and this design may miss by another amount.", "this_stack": {"electron_barrier_ev": null, "hole_barrier_ev": null, "r2scan_gap_at_one_k_point_ev": 0.051}, "mean_of_all_stacks": {"electron_barrier_ev": null, "hole_barrier_ev": null, "percent_with_a_gap": 90.0}, "partly_crystallised": false, "strongest_bragg_peak_of_the_cations": 0.276, "mean_atom_of_the_channel_faces": {"bonds_to_insulator_anions": 1.875, "bonds_to_insulator_cations": 0.0, "bonds_along_the_face": 0.125, "share_with_under_four_bonds": 0.0}, "largest_force_left_ev_angstrom": 0.081, "quench_ps": 13.8, "structure_from_learned_potential": {"lattice_angstrom": [[10.88, 0.0, 0.0], [0.0, 10.88, 0.0], [0.0, 0.0, 30.036]], "sites_fractional": [["Si", 0.985, 0.9711, 0.4545], ["Si", 0.2719, 0.2664, 0.4469], ["Si", 0.0357, 0.4932, 0.4506], ["Si", 0.2232, 0.7198, 0.4586], ["Si", 0.5392, 0.0125, 0.4584], ["Si", 0.723, 0.2426, 0.4565], ["Si", 0.4758, 0.4708, 0.4586], ["Si", 0.7778, 0.7658, 0.4511], ["Si", 0.142, 0.3756, 0.3997], ["Si", 0.3878, 0.1158, 0.411], ["Si", 0.1261, 0.8647, 0.4091], ["Si", 0.3766, 0.624, 0.4133], ["Si", 0.6168, 0.3725, 0.4083], ["Si", 0.8817, 0.1355, 0.4138], ["Si", 0.6324, 0.8739, 0.4077], ["Si", 0.8823, 0.6122, 0.4101], ["Si", 0.0018, 0.2499, 0.3626], ["Si", 0.2522, 0.9979, 0.3652], ["Si", 0.9983, 0.745, 0.3628], ["Si", 0.2605, 0.5104, 0.3603], ["Si", 0.4981, 0.2461, 0.3622], ["Si", 0.7564, 0.0064, 0.3644], ["Si", 0.5001, 0.7497, 0.3649], ["Si", 0.7479, 0.498, 0.3642], ["Si", 0.125, 0.125, 0.3169], ["Si", 0.375, 0.375, 0.3169], ["Si", 0.125, 0.625, 0.3169], ["Si", 0.375, 0.875, 0.3169], ["Si", 0.625, 0.125, 0.3169], ["Si", 0.875, 0.375, 0.3169], ["Si", 0.625, 0.625, 0.3169], ["Si", 0.875, 0.875, 0.3169], ["Si", 0.0, 0.0, 0.2717], ["Si", 0.25, 0.25, 0.2717], ["Si", 0.0, 0.5, 0.2717], ["Si", 0.25, 0.75, 0.2717], ["Si", 0.5, 0.0, 0.2717], ["Si", 0.75, 0.25, 0.2717], ["Si", 0.5, 0.5, 0.2717], ["Si", 0.75, 0.75, 0.2717], ["Si", 0.125, 0.375, 0.2264], ["Si", 0.375, 0.125, 0.2264], ["Si", 0.125, 0.875, 0.2264], ["Si", 0.375, 0.625, 0.2264], ["Si", 0.625, 0.375, 0.2264], ["Si", 0.875, 0.125, 0.2264], ["Si", 0.625, 0.875, 0.2264], ["Si", 0.875, 0.625, 0.2264], ["Si", 0.0, 0.25, 0.1811], ["Si", 0.25, 0.0, 0.1811], ["Si", 0.0, 0.75, 0.1811], ["Si", 0.25, 0.5, 0.1811], ["Si", 0.5, 0.25, 0.1811], ["Si", 0.75, 0.0, 0.1811], ["Si", 0.5, 0.75, 0.1811], ["Si", 0.75, 0.5, 0.1811], ["Si", 0.125, 0.125, 0.1358], ["Si", 0.375, 0.375, 0.1358], ["Si", 0.125, 0.625, 0.1358], ["Si", 0.375, 0.875, 0.1358], ["Si", 0.625, 0.125, 0.1358], ["Si", 0.875, 0.375, 0.1358], ["Si", 0.625, 0.625, 0.1358], ["Si", 0.875, 0.875, 0.1358], ["Si", 0.9958, 0.0058, 0.0919], ["Si", 0.2484, 0.2518, 0.0921], ["Si", 0.9978, 0.5042, 0.0877], ["Si", 0.2434, 0.753, 0.089], ["Si", 0.4951, 0.01, 0.09], ["Si", 0.7457, 0.2554, 0.088], ["Si", 0.4963, 0.5089, 0.0892], ["Si", 0.742, 0.7544, 0.0896], ["Si", 0.129, 0.3715, 0.0449], ["Si", 0.3753, 0.1427, 0.044], ["Si", 0.1169, 0.8853, 0.0459], ["Si", 0.3728, 0.6367, 0.0415], ["Si", 0.6132, 0.3813, 0.0425], ["Si", 0.8822, 0.1334, 0.0445], ["Si", 0.6141, 0.8838, 0.0445], ["Si", 0.8702, 0.6369, 0.0434], ["Si", 0.0409, 0.2199, 0.9955], ["Si", 0.2427, 0.0167, 0.0024], ["Si", 0.9644, 0.7956, 0.9975], ["Si", 0.2862, 0.4649, 0.0025], ["Si", 0.4527, 0.3039, 0.9919], ["Si", 0.7598, 0.9977, 0.0033], ["Si", 0.4506, 0.8102, 0.9957], ["Si", 0.7387, 0.5121, 0.9995], ["Zr", 0.1539, 0.1625, 0.7467], ["O", 0.4801, 0.4788, 0.7196], ["O", 0.8165, 0.5025, 0.5579], ["Zr", 0.3795, 0.9553, 0.7653], ["O", 0.5844, 0.0375, 0.6777], ["O", 0.7648, 0.7488, 0.7104], ["N", 0.194, 0.5466, 0.8189], ["O", 0.7257, 0.7144, 0.4987], ["O", 0.9425, 0.5018, 0.7766], ["Zr", 0.7909, 0.3647, 0.7521], ["O", 0.4337, 0.328, 0.8089], ["O", 0.7571, 0.3282, 0.6376], ["Zr", 0.3534, 0.6676, 0.834], ["Zr", 0.1307, 0.8111, 0.716], ["Zr", 0.6336, 0.6387, 0.7457], ["Zr", 0.6293, 0.9024, 0.8417], ["O", 0.5021, 0.007, 0.8818], ["N", 0.5128, 0.7056, 0.5735], ["O", 0.9718, 0.7899, 0.6729], ["Zr", 0.321, 0.9241, 0.6536], ["Zr", 0.1151, 0.0812, 0.6171], ["O", 0.9589, 0.2665, 0.8663], ["Zr", 0.0294, 0.2131, 0.5199], ["O", 0.0075, 0.7521, 0.7663], ["N", 0.6268, 0.2787, 0.7229], ["O", 0.9834, 0.5316, 0.8817], ["Zr", 0.5996, 0.7897, 0.6274], ["O", 0.7158, 0.5032, 0.885], ["O", 0.1664, 0.4585, 0.5857], ["O", 0.8246, 0.4285, 0.9671], ["N", 0.9976, 0.5036, 0.66], ["N", 0.228, 0.3474, 0.7485], ["N", 0.0112, 0.4006, 0.4958], ["Zr", 0.1183, 0.1725, 0.9026], ["N", 0.9612, 0.303, 0.7232], ["O", 0.1166, 0.6126, 0.4716], ["N", 0.1506, 0.1672, 0.8139], ["O", 0.5007, 0.7739, 0.9459], ["O", 0.366, 0.3696, 0.4699], ["Zr", 0.9421, 0.312, 0.6555], ["O", 0.0453, 0.9953, 0.5047], ["N", 0.2761, 0.7197, 0.8931], ["O", 0.6816, 0.0808, 0.9687], ["O", 0.7435, 0.7676, 0.8883], ["O", 0.8751, 0.8727, 0.4693], ["O", 0.1517, 0.962, 0.7614], ["O", 0.504, 0.7741, 0.8616], ["Zr", 0.874, 0.9463, 0.6461], ["N", 0.0191, 0.7505, 0.9474], ["Zr", 0.4249, 0.2962, 0.7383], ["Zr", 0.1194, 0.9524, 0.8305], ["N", 0.5476, 0.689, 0.6796], ["Zr", 0.5112, 0.131, 0.6285], ["N", 0.4961, 0.2634, 0.9404], ["O", 0.2352, 0.9389, 0.5795], ["N", 0.2584, 0.7796, 0.5097], ["O", 0.6709, 0.4769, 0.7927], ["O", 0.0003, 0.9367, 0.5954], ["Zr", 0.6025, 0.4229, 0.6672], ["N", 0.7425, 0.5083, 0.7046], ["O", 0.1282, 0.2489, 0.6559], ["O", 0.7207, 0.7651, 0.7945], ["Zr", 0.2455, 0.3448, 0.8235], ["Zr", 0.082, 0.4622, 0.7309], ["N", 0.5702, 0.9843, 0.7805], ["O", 0.2627, 0.7574, 0.635], ["Zr", 0.1044, 0.847, 0.5472], ["O", 0.2272, 0.0101, 0.886], ["O", 0.1747, 0.2002, 0.4793], ["O", 0.4564, 0.6686, 0.7706], ["Zr", 0.6697, 0.6085, 0.547], ["Zr", 0.6884, 0.0371, 0.5398], ["Zr", 0.4208, 0.5131, 0.5758], ["Zr", 0.1597, 0.6001, 0.6337], ["O", 0.996, 0.0253, 0.8821], ["N", 0.516, 0.9466, 0.5102], ["O", 0.9346, 0.1176, 0.6422], ["O", 0.2084, 0.5198, 0.9602], ["O", 0.297, 0.8594, 0.8186], ["N", 0.1776, 0.6244, 0.7078], ["Zr", 0.5915, 0.4059, 0.8461], ["Zr", 0.0224, 0.6174, 0.821], ["O", 0.7111, 0.2686, 0.8744], ["N", 0.3419, 0.9163, 0.9753], ["N", 0.8575, 0.9002, 0.9761], ["N", 0.6533, 0.1118, 0.4745], ["O", 0.5912, 0.467, 0.5958], ["O", 0.8484, 0.1438, 0.5387], ["Zr", 0.8952, 0.8693, 0.9067], ["O", 0.3186, 0.1149, 0.6294], ["O", 0.7774, 0.1947, 0.7844], ["O", 0.7394, 0.3354, 0.4989], ["N", 0.7508, 0.0109, 0.8757], ["Zr", 0.1294, 0.6301, 0.9176], ["N", 0.3452, 0.1222, 0.7355], ["Zr", 0.0034, 0.4949, 0.5533], ["O", 0.2226, 0.315, 0.8874], ["Zr", 0.2772, 0.3168, 0.6204], ["O", 0.4727, 0.9332, 0.6103], ["N", 0.6216, 0.1705, 0.5764], ["O", 0.7321, 0.9283, 0.6048], ["Zr", 0.8502, 0.6296, 0.6663], ["O", 0.8202, 0.9912, 0.7138], ["O", 0.1522, 0.1992, 0.5686], ["Zr", 0.8521, 0.8518, 0.7599], ["Zr", 0.6661, 0.0929, 0.736], ["O", 0.9932, 0.2731, 0.9468], ["O", 0.7513, 0.6787, 0.6124], ["O", 0.1457, 0.9718, 0.6732], ["Zr", 0.4017, 0.8522, 0.5479], ["O", 0.9268, 0.9814, 0.8011], ["N", 0.1479, 0.1169, 0.9732], ["O", 0.6503, 0.5991, 0.9694], ["O", 0.45, 0.2906, 0.6601], ["Zr", 0.8664, 0.3933, 0.9043], ["Zr", 0.607, 0.1382, 0.9133], ["Zr", 0.3762, 0.6357, 0.702], ["O", 0.5237, 0.5221, 0.508], ["Zr", 0.8594, 0.1245, 0.8407], ["O", 0.9518, 0.3236, 0.5796], ["Zr", 0.3626, 0.8861, 0.9044], ["Zr", 0.6093, 0.6537, 0.9073], ["N", 0.3336, 0.8385, 0.7145], ["Zr", 0.7608, 0.3081, 0.5655], ["O", 0.0263, 0.7862, 0.856], ["O", 0.3873, 0.3376, 0.5696], ["O", 0.4803, 0.5402, 0.8668], ["O", 0.0547, 0.6777, 0.5747], ["N", 0.3371, 0.5121, 0.6393]]}, "structure_after_r2scan": {"lattice_angstrom": [[10.88, 0.0, 0.0], [0.0, 10.88, 0.0], [0.0, 0.0, 30.036]], "sites_fractional": [["Si", 0.9864, 0.9678, 0.4538], ["Si", 0.2712, 0.2633, 0.4465], ["Si", 0.0378, 0.4885, 0.4513], ["Si", 0.225, 0.7169, 0.4566], ["Si", 0.5408, 0.0075, 0.4592], ["Si", 0.7228, 0.2384, 0.4578], ["Si", 0.4763, 0.4664, 0.4576], ["Si", 0.7797, 0.7599, 0.4507], ["Si", 0.141, 0.3719, 0.3991], ["Si", 0.3882, 0.1114, 0.4113], ["Si", 0.1272, 0.8636, 0.408], ["Si", 0.3791, 0.6211, 0.4124], ["Si", 0.6187, 0.3686, 0.4084], ["Si", 0.8814, 0.1322, 0.4144], ["Si", 0.633, 0.8702, 0.4077], ["Si", 0.8835, 0.6068, 0.4099], ["Si", 0.9996, 0.2477, 0.3626], ["Si", 0.2517, 0.9978, 0.3647], ["Si", 0.9975, 0.7435, 0.3629], ["Si", 0.2591, 0.5085, 0.3605], ["Si", 0.4968, 0.2445, 0.3627], ["Si", 0.7554, 0.0049, 0.3647], ["Si", 0.5004, 0.7489, 0.3643], ["Si", 0.7468, 0.4965, 0.364], ["Si", 0.125, 0.125, 0.3169], ["Si", 0.375, 0.375, 0.3169], ["Si", 0.125, 0.625, 0.3169], ["Si", 0.375, 0.875, 0.3169], ["Si", 0.625, 0.125, 0.3169], ["Si", 0.875, 0.375, 0.3169], ["Si", 0.625, 0.625, 0.3169], ["Si", 0.875, 0.875, 0.3169], ["Si", 0.0, 0.0, 0.2717], ["Si", 0.25, 0.25, 0.2717], ["Si", 0.0, 0.5, 0.2717], ["Si", 0.25, 0.75, 0.2717], ["Si", 0.5, 0.0, 0.2717], ["Si", 0.75, 0.25, 0.2717], ["Si", 0.5, 0.5, 0.2717], ["Si", 0.75, 0.75, 0.2717], ["Si", 0.125, 0.375, 0.2264], ["Si", 0.375, 0.125, 0.2264], ["Si", 0.125, 0.875, 0.2264], ["Si", 0.375, 0.625, 0.2264], ["Si", 0.625, 0.375, 0.2264], ["Si", 0.875, 0.125, 0.2264], ["Si", 0.625, 0.875, 0.2264], ["Si", 0.875, 0.625, 0.2264], ["Si", 0.0, 0.25, 0.1811], ["Si", 0.25, 0.0, 0.1811], ["Si", 0.0, 0.75, 0.1811], ["Si", 0.25, 0.5, 0.1811], ["Si", 0.5, 0.25, 0.1811], ["Si", 0.75, 0.0, 0.1811], ["Si", 0.5, 0.75, 0.1811], ["Si", 0.75, 0.5, 0.1811], ["Si", 0.125, 0.125, 0.1358], ["Si", 0.375, 0.375, 0.1358], ["Si", 0.125, 0.625, 0.1358], ["Si", 0.375, 0.875, 0.1358], ["Si", 0.625, 0.125, 0.1358], ["Si", 0.875, 0.375, 0.1358], ["Si", 0.625, 0.625, 0.1358], ["Si", 0.875, 0.875, 0.1358], ["Si", 0.9958, 0.0052, 0.092], ["Si", 0.2485, 0.2504, 0.0916], ["Si", 0.9985, 0.5023, 0.088], ["Si", 0.2442, 0.7518, 0.0894], ["Si", 0.495, 0.0091, 0.0897], ["Si", 0.7458, 0.2544, 0.0883], ["Si", 0.4972, 0.5075, 0.0894], ["Si", 0.7422, 0.7534, 0.0898], ["Si", 0.1275, 0.3689, 0.0445], ["Si", 0.3768, 0.1414, 0.043], ["Si", 0.116, 0.8817, 0.0464], ["Si", 0.3708, 0.6324, 0.0419], ["Si", 0.6123, 0.3764, 0.0425], ["Si", 0.88, 0.1306, 0.0445], ["Si", 0.6125, 0.8798, 0.0445], ["Si", 0.8704, 0.634, 0.0438], ["Si", 0.0398, 0.2139, 0.9961], ["Si", 0.2421, 0.0118, 0.0028], ["Si", 0.9642, 0.7913, 0.9982], ["Si", 0.2864, 0.4604, 0.0029], ["Si", 0.4549, 0.3017, 0.9905], ["Si", 0.7589, 0.9922, 0.0038], ["Si", 0.4486, 0.803, 0.9965], ["Si", 0.7394, 0.5073, 0.0008], ["Zr", 0.1494, 0.1558, 0.7477], ["O", 0.491, 0.4689, 0.7176], ["O", 0.8218, 0.4951, 0.5601], ["Zr", 0.3773, 0.9486, 0.7691], ["O", 0.5452, 0.0094, 0.6821], ["O", 0.7802, 0.7154, 0.7163], ["N", 0.1882, 0.5334, 0.8168], ["O", 0.7319, 0.707, 0.4988], ["O", 0.9378, 0.4917, 0.7764], ["Zr", 0.7943, 0.3473, 0.7527], ["O", 0.4314, 0.3149, 0.8089], ["O", 0.7713, 0.3103, 0.6382], ["Zr", 0.3502, 0.6543, 0.8339], ["Zr", 0.1331, 0.8001, 0.7181], ["Zr", 0.6346, 0.6172, 0.7472], ["Zr", 0.6251, 0.8879, 0.8438], ["O", 0.4977, 0.9954, 0.8831], ["N", 0.519, 0.6914, 0.5731], ["O", 0.9758, 0.7754, 0.6724], ["Zr", 0.3415, 0.9097, 0.6603], ["Zr", 0.1264, 0.0593, 0.6174], ["O", 0.9534, 0.2558, 0.8666], ["Zr", 0.0308, 0.2041, 0.5209], ["O", 0.0096, 0.7422, 0.7677], ["N", 0.629, 0.2565, 0.7188], ["O", 0.9803, 0.5209, 0.883], ["Zr", 0.6031, 0.7783, 0.6276], ["O", 0.7104, 0.4891, 0.8861], ["O", 0.1622, 0.4413, 0.5896], ["O", 0.8268, 0.4245, 0.9682], ["N", 0.0049, 0.4894, 0.6619], ["N", 0.2306, 0.3389, 0.7476], ["N", 0.0156, 0.397, 0.4968], ["Zr", 0.1137, 0.1622, 0.9027], ["N", 0.9699, 0.2885, 0.7249], ["O", 0.119, 0.6101, 0.4692], ["N", 0.1476, 0.1624, 0.8146], ["O", 0.4945, 0.7633, 0.9463], ["O", 0.3655, 0.3669, 0.4689], ["Zr", 0.9547, 0.2941, 0.6566], ["O", 0.0464, 0.9911, 0.5038], ["N", 0.2684, 0.7092, 0.8919], ["O", 0.6796, 0.0757, 0.9694], ["O", 0.7365, 0.7565, 0.8902], ["O", 0.8788, 0.8661, 0.467], ["O", 0.1462, 0.9574, 0.762], ["O", 0.4964, 0.7621, 0.8622], ["Zr", 0.8804, 0.9289, 0.6452], ["N", 0.0166, 0.7443, 0.9479], ["Zr", 0.4182, 0.2865, 0.7381], ["Zr", 0.1124, 0.9393, 0.8312], ["N", 0.5519, 0.6961, 0.6837], ["Zr", 0.508, 0.1161, 0.6294], ["N", 0.5002, 0.2646, 0.9381], ["O", 0.2376, 0.9193, 0.5786], ["N", 0.2633, 0.774, 0.5075], ["O", 0.6709, 0.4548, 0.7931], ["O", 0.0033, 0.9234, 0.5934], ["Zr", 0.6137, 0.3926, 0.6683], ["N", 0.7444, 0.4874, 0.7045], ["O", 0.1358, 0.2272, 0.6568], ["O", 0.7159, 0.7527, 0.7966], ["Zr", 0.2441, 0.3337, 0.8249], ["Zr", 0.0844, 0.4562, 0.7329], ["N", 0.5675, 0.9724, 0.783], ["O", 0.2912, 0.7411, 0.6391], ["Zr", 0.1075, 0.8359, 0.545], ["O", 0.221, 0.9984, 0.8862], ["O", 0.174, 0.1971, 0.4788], ["O", 0.4553, 0.6479, 0.7718], ["Zr", 0.675, 0.5972, 0.5459], ["Zr", 0.6881, 0.0299, 0.5412], ["Zr", 0.4324, 0.4984, 0.5769], ["Zr", 0.1692, 0.5918, 0.6348], ["O", 0.9904, 0.0157, 0.8816], ["N", 0.5205, 0.9377, 0.5102], ["O", 0.945, 0.0979, 0.6449], ["O", 0.21, 0.5117, 0.9597], ["O", 0.2891, 0.8472, 0.819], ["N", 0.1824, 0.6142, 0.7072], ["Zr", 0.5869, 0.3911, 0.848], ["Zr", 0.0173, 0.6048, 0.822], ["O", 0.7072, 0.2525, 0.8732], ["N", 0.3403, 0.9094, 0.9761], ["N", 0.857, 0.8948, 0.9768], ["N", 0.6519, 0.1085, 0.475], ["O", 0.6017, 0.4469, 0.5948], ["O", 0.8461, 0.1346, 0.5378], ["Zr", 0.8891, 0.8599, 0.9075], ["O", 0.3223, 0.0971, 0.6281], ["O", 0.7737, 0.1762, 0.7825], ["O", 0.74, 0.3313, 0.5001], ["N", 0.7477, 0.9979, 0.8767], ["Zr", 0.1245, 0.621, 0.9188], ["N", 0.343, 0.1124, 0.7371], ["Zr", 0.007, 0.4853, 0.5556], ["O", 0.2202, 0.3045, 0.8882], ["Zr", 0.2777, 0.3054, 0.6202], ["O", 0.4765, 0.9199, 0.6078], ["N", 0.6234, 0.1625, 0.5785], ["O", 0.7321, 0.9216, 0.6061], ["Zr", 0.8548, 0.6111, 0.6675], ["O", 0.8047, 0.9651, 0.7117], ["O", 0.1523, 0.1812, 0.5688], ["Zr", 0.848, 0.8369, 0.7623], ["Zr", 0.659, 0.072, 0.7356], ["O", 0.9903, 0.2632, 0.9469], ["O", 0.756, 0.6709, 0.6138], ["O", 0.1593, 0.9486, 0.6724], ["Zr", 0.4057, 0.8402, 0.5475], ["O", 0.9236, 0.9725, 0.8006], ["N", 0.1462, 0.1106, 0.9737], ["O", 0.6484, 0.5915, 0.9704], ["O", 0.4458, 0.2766, 0.6604], ["Zr", 0.8643, 0.3835, 0.9058], ["Zr", 0.6029, 0.128, 0.914], ["Zr", 0.383, 0.6265, 0.7026], ["O", 0.5273, 0.5143, 0.5068], ["Zr", 0.8533, 0.1141, 0.8412], ["O", 0.9547, 0.3107, 0.579], ["Zr", 0.3573, 0.8741, 0.9051], ["Zr", 0.6027, 0.6408, 0.9088], ["N", 0.3322, 0.8246, 0.7207], ["Zr", 0.762, 0.2991, 0.5671], ["O", 0.0162, 0.776, 0.8563], ["O", 0.3847, 0.3262, 0.5687], ["O", 0.4757, 0.5287, 0.867], ["O", 0.0687, 0.6666, 0.5752], ["N", 0.3419, 0.4984, 0.6377]]}, "definitions": "The barrier for holes is the channel's valence edge less the insulator's, and that for electrons is the insulator's conduction edge less the channel's. By our own rule, the glass's valence edge passes over one filled level for every 20 anions, which in oxides usually puts it 0.2 to 0.7 eV under the highest, and with nitrogen can put it further. Its conduction edge passes over up to as many empty levels that are spread over fewer than ten atoms.", "run_times": ["r²SCAN and HSE06 on the channel's crystal in our DFT code (8 atoms): 26 s on 16 vCPUs (Intel Xeon).", "melt, quench and vibrations of the glass with PET-MAD, 6 runs (104 atoms): 971 to 1,063 s each on 4 vCPUs (Intel Xeon).", "r²SCAN relaxation of the glass in our DFT code, 6 runs (104 atoms): 170 to 737 s each on 16 vCPUs (AMD EPYC, Intel Xeon).", "levels of the glass in our DFT code, once with HSE06 and twice with dielectric-dependent PBE0, 6 runs (104 atoms): 196 to 288 s each on 16 vCPUs (AMD EPYC).", "melt and quench of the insulator on the channel with PET-MAD, 10 runs (217 atoms): 793 to 1,263 s each on 16 vCPUs (AMD EPYC, Intel Xeon).", "r²SCAN relaxation of the stack in our DFT code, 10 runs (217 atoms): 101 to 197 s each on 16 vCPUs (AMD EPYC, Intel Xeon)."]}